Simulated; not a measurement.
{"formula": "CaAu6Sb2", "space_group": "C2/m", "property": "relaxed structure and formation energy", "method": {"name": "r²SCAN", "program": "dft", "known_error": "On compounds other than oxides and halides in our tests, it missed measured formation enthalpies by 0.06 eV per atom and volumes by 1.6% on average. Its competing phases and elements may have used any of our builds. Put on one zero, their energies agreed within 0.13 meV per atom in nine of ten, but about one magnetic run in fifty ended in another state."}, "notes": ["A learned potential took the relaxation's first steps, and DFT finished it. No distortion of lower symmetry was looked for, except any that an order of spins or orbitals brings, so the crystal may be unstable against one.", "The values with spin–orbit coupling rest on a further run, with no atom moved. All the others leave it out.", "The hull is built from a list of measured and predicted phases of these elements, in the same method. Most of those were relaxed by a learned potential and then loosely by DFT, which in a few left the potential's cell as it was.", "In our tests the cohesive energies of 22 transition metals missed by 0.4 eV per atom on average, and a compound carries its elements' errors in proportion.", "The states at the Fermi level are averaged over about 0.1 eV.", "A label such as Au1 counts that element's sites, in the structure's order.", "The formation energy is relative to fcc Ca, fcc Au and rhombohedral Sb.", "Our list of phases has no other structure of this formula, so none was compared."], "structure": {"cell": {"a": 7.602, "b": 13.815, "c": 4.35, "beta": 116.77}, "sites": [["Ca", "2a", 0, 0, 0], ["Au", "4i", 0.3245, 0, 0.6833], ["Au", "8j", 0.1929, 0.172, 0.7742], ["Sb", "4h", 0, 0.3474, 0.5]], "relaxed_in": "r²SCAN", "before_relaxation": {"source": "a calculated one from the Alexandria database", "space_group": "C2/m", "cell": {"a": 7.87, "b": 14.088, "c": 4.137, "beta": 114.94}, "sites": [["Ca", "2a", 0, 0, 0], ["Au", "4i", 0.3244, 0, 0.6902], ["Au", "8j", 0.1904, 0.1728, 0.7574], ["Sb", "4h", 0, 0.3464, 0.5]]}}, "values": {"formation_energy_eV_per_atom": -0.225, "energy_above_hull_meV_per_atom": 97, "cohesive_energy_eV_per_atom": 3.3, "band_gap_eV": 0.0, "states_at_fermi_level_per_eV_per_atom": 0.32, "unenhanced_sommerfeld_coefficient_mJ_per_K2_per_mol_of_atoms": 0.75, "density_g_per_cm3": 11.93, "volume_Å3_per_atom": 22.66, "magnetic_order": "none", "formation_energy_with_spin_orbit_eV_per_atom": -0.22, "band_gap_with_spin_orbit_eV": 0.0, "states_at_fermi_level_with_spin_orbit_per_eV_per_atom": 0.32, "dimensions_of_bonding": 3, "is_polar": false, "nearest_neighbours_Å": {"Au–Au": 2.68, "Au–Sb": 2.8, "Ca–Au": 2.88}, "neighbours": {"Ca": "8 Au (2 at 2.88, 4 at 3.17 and 2 at 3.32 Å) [distorted hexagonal bipyramid]", "Au1": "3 Au (2 at 2.68 and 1 at 2.84 Å), 2 Sb at 2.80 Å and 2 Ca at 2.88 and 3.32 Å", "Au2": "3 Au (1 at 2.68, 1 at 2.78 and 1 at 2.83 Å), 3 Sb (1 at 2.81, 1 at 2.98 and 1 at 3.07 Å) and 1 Ca at 3.17 Å", "Sb": "8 Au at 2.80 to 3.07 Å"}, "lowest_mixture_of_other_formulas": [{"formula": "CaAu6", "space_group": "C2/c", "share_of_atoms": 0.636, "formation_energy_eV_per_atom": -0.388, "structure_is_from": "OQMD"}, {"formula": "AuSb2", "space_group": "Pa-3", "share_of_atoms": 0.303, "formation_energy_eV_per_atom": -0.059, "structure_is_from": "the Materials Project"}, {"formula": "CaAuSb", "space_group": "P6_3mc", "share_of_atoms": 0.061, "formation_energy_eV_per_atom": -0.924, "structure_is_from": "OQMD"}], "energy_above_that_mixture_meV_per_atom": 97}, "notes_on_the_results": {"notes": ["No lower state came from starting with parallel or opposed spins."]}, "run_times": {"relaxation_and_ground_state": ["The learned potential PET-MAD, first guess at the structure, which DFT may not use (9 atoms): 14 s on 4 vCPUs (AMD EPYC).", "r²SCAN single point, 3 runs (9 atoms): from 9 s (200 k-points, light settings) to 28 s (54 k-points, spin-polarised) on 4 vCPUs, summing to 48 s.", "r²SCAN single point, 9 runs: from 6 s (9 atoms, 160 k-points, spin-polarised, light settings) to 34 s (18 atoms, 80 k-points, spin-polarised, light settings) on 16 vCPUs, summing to 2.6 min.", "r²SCAN relaxation, 3 runs (9 atoms): from 12 s (225 k-points, 7 steps) to 26 s (468 k-points, 6 steps) on 16 vCPUs (AMD EPYC), summing to 53 s.", "r²SCAN single point with band energies (9 atoms, 225 k-points, bands at 330 k-points): 22 s on 16 vCPUs (Intel Xeon).", "r²SCAN single point with density of states (9 atoms, 105 k-points, 840-point k-mesh for the density of states): 15 s on 16 vCPUs (AMD EPYC).", "r²SCAN+SOC single point with density of states (9 atoms, 105 k-points, 840-point k-mesh for the density of states): 96 s on 16 vCPUs (Intel Xeon).", "Together these used 96 vCPU-minutes."]}}